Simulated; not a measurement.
{"formula": "RbHgBeF6", "space_group": "C2", "property": "band gap", "method": {"name": "HSE06, without phonons or spin–orbit coupling, but for the values that name the coupling", "program": "dft", "known_error": "We have no test on such magnets, and in our tests on 44 magnetic insulators of 3d metals HSE06 missed the measured gap by 0.7 eV on average."}, "notes": ["Whether the gap is direct is judged in the zone of the magnetic cell, which is twice as large as the crystal's primitive cell and folds its bands.", "That is with the moments along c, and is only an estimate, since a magnet's band edges may be other states in the two methods.", "The remaining notes are on the crystal's structure and ground state.", "r²SCAN can choose the wrong magnetic order, or give one to a crystal that really has none."], "caution": "The crystal's structure or ground state is in some doubt; see the notes after the results.", "values": {"band_gap_eV": 1.96, "gap_type": "indirect", "least_direct_gap_eV": 2.05, "band_gap_with_spin_orbit_eV": 1.92, "sizes_of_the_largest_moments_within_atomic_spheres_μB": {"Hg": 0.33, "F": 0.18}}, "structure": {"cell": {"a": 5.389, "b": 9.197, "c": 5.885, "beta": 92.06}, "sites": [["Rb", "2a", 0, 0, 0], ["Hg", "2b", 0, 0.2916, 0.5], ["Be", "2b", 0, 0.6155, 0.5], ["F", "4c", 0.1822, 0.5164, 0.3772], ["F", "4c", 0.1612, 0.7127, 0.6672], ["F", "4c", 0.1703, 0.2895, 0.8064]], "relaxed_in": "r²SCAN", "starting_structure": "a calculated one from the Alexandria database"}, "ground_state": {"method": "r²SCAN", "program": "dft", "energy_above_hull_meV_per_atom": 49, "band_gap_eV": 0.73, "band_gap_with_spin_orbit_eV": 0.69, "magnetic_order": "antiferromagnetic"}, "notes_on_the_results": {"notes": ["The gap with spin–orbit coupling is HSE06's, less the 0.04 eV that the coupling takes from the gap in r²SCAN on this structure.", "The remaining notes are on the crystal's structure and ground state.", "The crystal's relaxation moved far from the starting structure."]}, "run_times": {"this_property": ["HSE06 single point with band energies (18 atoms, 24 k-points, bands at 4 k-points, spin-polarised): 34 s on 16 vCPUs (Intel Xeon)."]}}